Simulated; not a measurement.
{"formula": "ScRu2Sn", "space_group": "P4/mmm", "property": "optical response and colour of a metal", "method": {"name": "r²SCAN", "program": "dft", "known_error": "In our tests on 21 metals, its reflectance near 633 nm missed the measured one by 4 percentage points in the median, but by 19 to 28 in copper, TiN and AuAl₂, and in an earlier test by 38 in VN."}, "notes": ["The spectrum is that of independent particles, without local fields or spin–orbit coupling. The free electrons' damping isn't calculated, but taken as 0.1 eV. The transitions between bands are smeared by 0.1 eV, and their lifetimes, which would smooth peaks and dips, are left out.", "A reflectance is a flat surface's at normal incidence, and the colour is that of its mirror reflection in daylight. They and ε are means over polarisations. The film is free-standing and has that mean ε, and the sunlight is AM1.5G. The sphere is far smaller than the wavelength, and a value for a range is a mean over photon energy. The dip is the lowest clear local minimum from 390 to 750 nm, and its place is only rough.", "The lowest plasmon is taken as the first energy at which ε₁ rises through zero with an ε₂ under 2, or under 5 if that zero is sharp. The strongest peak of energy loss can lie far higher. Over 8 eV ε₁ often grazes zero, so the plasmon can be many eV wide, and another zero could have counted. Its energy hasn't been tested against measurement."], "values": {"unscreened_plasma_energy_of_free_electrons_eV": 4.91, "least_unscreened_plasma_energy_over_polarisations_eV": 4.73, "polarisation_of_plasmon_and_onset": "none, as they are those of the mean ε", "lowest_plasmon_eV": 15.23, "interband_onset_eV": null, "reflectance_percent": {"450 nm": 44, "550 nm": 43, "633 nm": 42, "650 nm": 41}, "permittivity_at_633_nm": {"ε1": 9.9, "ε2": 14}, "dip_in_reflectance": {"wavelength_nm": 400, "reflectance_percent": 41}, "interband_ε2": {"0.5 eV": 30, "0.75 eV": 8.1, "1 eV": 4.7, "1.25 eV": 7.9, "1.5 eV": 13, "2 eV": 14, "3 eV": 13, "5 eV": 13}, "colour_CIELAB": {"L*": 72, "a*": 0, "b*": -1, "C*": 1}, "sunlight_absorbed_by_an_opaque_piece_percent": 52, "daylight_through_a_10_nm_film_percent": 29, "width_of_hyperbolic_range_eV": 0.0, "absorption_of_a_small_sphere_in_water_um2_per_um3": {"400 to 700 nm": 11, "700 to 1350 nm": 8.7}, "mean_interband_ε2_from_800_to_2500_nm": 9.9}, "structure": {"cell": {"a": 4.465, "c": 3.245}, "sites": [["Sc", "1a", 0, 0, 0], ["Ru", "2e", 0, 0.5, 0.5], ["Sn", "1c", 0.5, 0.5, 0]], "relaxed_in": "r²SCAN", "starting_structure": "a calculated one from the Open Quantum Materials Database"}, "ground_state": {"method": "r²SCAN", "program": "dft", "energy_above_hull_meV_per_atom": 0, "magnetic_order": "none"}, "notes_on_the_results": {"notes": ["The free electrons' plasma energy is 4.91 eV (4.7 across c and 5.2 along c). The mean ε₁ first rises through zero at 1.13 eV, but with an ε₂ of 7.4 that is too damped to count as a plasmon. The lowest zero that is sharp, or has little loss, is the plasmon at 15.23 eV.", "Up to 8 eV, the mean ε₂ of the transitions between bands has a local peak of 19 at 3.6 eV. It is already over 1 at 0.3 eV, the lowest energy that is looked at, so no onset is given. A clear window, in which it stays under 1 just above the plasmon, is looked for only where the plasmon lies under 5 eV.", "At 633 nm, depending on the polarisation, it reflects 45% across c and 36% along c, a contrast of 8 points by the unrounded values.", "Between 0.5 and 5 eV, a small sphere of it in water absorbs with its most prominent peak at 1.07 eV, where its cross-section for each volume is 15 μm² per μm³ and ε is −1.6 + 7.1i for the polarisation that absorbs most. By 5 eV that cross-section has risen further, to 38. The sphere's plasmon needs ε₁ near −3.5 and a small ε₂.", "From 4.84 eV to 5.41 eV, ε₁ is negative for one polarisation and positive for another, and that is the widest of several such stretches. But to count as hyperbolic it has to be larger in size than ε₂ in both, and no such range is 0.05 eV wide. Within that stretch it comes nearest at 5.18 eV, where ε is −2.3 + 13i across c and 2.6 + 14i along c."]}, "run_times": {"this_property": ["r²SCAN single point with independent-particle optics (4 atoms, 882 k-points, 36 empty bands, k·p interpolation between the k-points): 10 min on 4 vCPUs (AMD EPYC)."]}}